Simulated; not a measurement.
{"formula": "Nb", "space_group": "Im-3m", "property": "relaxed structure and formation energy", "method": {"name": "r²SCAN", "program": "dft", "known_error": "On elements in our tests, it missed measured volumes by 1.5% on average. Its competing phases and elements may have used any of our builds. Put on one zero, their energies agreed within 0.13 meV per atom in nine of ten, but about one magnetic run in fifty ended in another state."}, "notes": ["The hull is built from a list of measured and predicted phases of these elements, in the same method. Most of those were relaxed by a learned potential and then loosely by DFT, which in a few left the potential's cell as it was.", "In our tests the cohesive energies of 22 transition metals missed by 0.4 eV per atom on average, and a compound carries its elements' errors in proportion.", "The states at the Fermi level are averaged over about 0.1 eV.", "The formation energy is relative to bcc Nb."], "structure": {"cell": {"a": 3.302}, "sites": [["Nb", "2a", 0, 0, 0]], "relaxed_in": "r²SCAN", "before_relaxation": {"source": "a calculated one from the Open Quantum Materials Database", "space_group": "R-3m", "cell": {"a": 4.385, "c": 3.169}, "sites": [["Nb", "3a", 0, 0, 0]]}}, "values": {"formation_energy_eV_per_atom": 0.0, "energy_above_hull_meV_per_atom": 0, "cohesive_energy_eV_per_atom": 6.43, "band_gap_eV": 0.0, "states_at_fermi_level_per_eV_per_atom": 1.42, "unenhanced_sommerfeld_coefficient_mJ_per_K2_per_mol_of_atoms": 3.34, "density_g_per_cm3": 8.57, "volume_Å3_per_atom": 18.01, "magnetic_order": "none", "dimensions_of_bonding": 3, "is_polar": false, "nearest_neighbours_Å": {"Nb–Nb": 2.86}, "neighbours": {"Nb": "14 Nb (8 at 2.86 and 6 at 3.30 Å)"}}, "measured": ["Measured at an unlisted temperature: a = 3.300 Å (Wyckoff, Crystal Structures, volume 1, 1963; COD 9008546). The relaxed volume is 0.2% larger.", "The measured positron lifetime in the perfect crystal is 122 ps, on a high-purity foil (Hautojarvi et al., Physical Review B, 1985).", "The measured positron lifetime in a vacancy of Nb is 210 ps, on an electron-irradiated pure sample (Hautojarvi et al., Physical Review B, 1985).", "The measured bulk modulus is 174.9 GPa, by ultrasonic interferometry, on a polycrystal (Zou et al., Applied Physics Letters, 2018).", "The measured isotropic shear modulus is 37.1 GPa, by ultrasonic interferometry, on a polycrystal (Zou et al., Applied Physics Letters, 2018).", "The measured isotropic Poisson's ratio is 0.4, at room temperature (quoted by Wikipedia).", "The measured hardness is 0.765 GPa, a Vickers hardness, under 0.49 N, by microhardness testing, on a single crystal (Bernardi et al., Materials Research, 2017).", "Another published value of the hardness is 0.6 GPa, a Vickers hardness, under 98 N, at room temperature, by indentation, on a coarse-grained polycrystal (Winkens, thesis, 2024).", "The measured Debye temperature is 275 K, in the low-temperature limit (quoted by Chen and Sundman, Acta Materialia, 2001).", "The measured melting point is 2740 K (quoted by Krnel et al., Materials, 2022).", "The measured heat capacity is 24.6 J/(K·mol of atoms), at 298 K, from a thermochemical table (quoted by the CRC Handbook of Chemistry and Physics, 2000).", "The measured standard entropy is 36.4 J/(K·mol of atoms), at 298 K, from a thermochemical table (quoted by the CRC Handbook of Chemistry and Physics, 2000).", "The measured linear thermal expansion is 7 × 10⁻⁶/K, at 293 K, from a compilation of the literature (assessed by Corruccini and Gniewek, NBS Monograph 29, 1961).", "The measured plasma energy is 10 eV, by far-infrared transmission, on a film (Perkowitz et al., Physical Review B, 1985).", "The measured electron–phonon coupling is 1.04, by tunnelling (quoted by Savrasov and Savrasov, arXiv:cond-mat/9604124, 1996).", "The measured superconducting critical temperature is 9.2 K, by SQUID magnetometry, on a single crystal (Sonier et al., arXiv:cond-mat/0505073, 2005).", "The measured Sommerfeld coefficient is 7.6 mJ/K² per mole of formula units, below 10 K, by thermal relaxation calorimetry, on a single crystal (Sonier et al., arXiv:cond-mat/0505073, 2005).", "The measured work function is 4.3 ± 0.15 eV, at room temperature, by photoelectric yield, on a polycrystalline film (Eastman, Physical Review B, 1970).", "The measured work function is 3.97 eV, on the (100) face, on a single crystal (quoted by Tran et al., arXiv:1902.07811, 2019).", "The measured work function is 4.96 eV, on the (110) face, at 5 K, by Kelvin probe force spectroscopy, on a clean surface (Alamdary et al., Advanced Materials, 2026).", "Another published value of the work function is 4.63 eV, on the (110) face, on a single crystal (quoted by Tran et al., arXiv:1902.07811, 2019).", "The measured work function is 4.08 eV, on the (111) face, on a single crystal (quoted by Tran et al., arXiv:1902.07811, 2019).", "The measured work function is 4.18 eV, on the (310) face, on a single crystal (quoted by Tran et al., arXiv:1902.07811, 2019).", "The measured work function is 4.29 eV, on the (311) face, on a single crystal (quoted by Tran et al., arXiv:1902.07811, 2019).", "The measured formation enthalpy of a vacancy is 2.65 eV, by positron annihilation (quoted from Kraftmakher's compilation).", "The measured elastic constants are C₁₁ = 246 GPa, C₁₂ = 134 GPa and C₄₄ = 28.7 GPa, at room temperature, on a single crystal (quoted by Yousefpour and Bhattacharya, arXiv:2612.09144, 2026).", "Measured: Sommerfeld coefficient 7.79 mJ/(K²·mol of atoms) (bcc).", "Measured: Sommerfeld coefficient 7.66 mJ/(K²·mol of atoms) (bcc).", "Measured: band gap 0 eV (a metal, no gap).", "Measured: cohesive energy 7.57 eV per atom (0 K).", "Measured: cohesive energy 7.5 eV per atom (298 K).", "Measured: density 8.56 g/cm³ (bcc, polycrystal, 298 K, as-deposited CVD at 1150 C).", "Measured: density 8.55 g/cm³ (cubic).", "Measured: density 8.55 g/cm³ (298 K).", "Measured: volume 18.07 Å³/atom (diffraction).", "Measured: volume 18.56 Å³/atom (diffraction)."], "notes_on_the_results": {"notes": ["DFT reaches this structure both by itself and after a learned potential has taken the relaxation's first steps. No distortion of lower symmetry was looked for, except any that an order of spins or orbitals brings, so the crystal may be unstable against one.", "The crystal's relaxation began in space group R-3m with 1 atom in the primitive cell, and ended within 0.03 Å of the higher symmetry of space group Im-3m.", "Learned potentials relaxed some other structures of this formula and put them higher, and DFT didn't calculate them. The nearest are in space groups P-1 and Fm-3m, and are estimated to lie about 185 and 345 meV per atom higher.", "The relaxed crystal is itself among the listed phases, one from the Materials Project, and the Materials Project or the COD lists a sample in its space group.", "No lower state came from starting with parallel or opposed spins."]}, "run_times": {"relaxation_and_ground_state": ["The learned potential PET-MAD, first guess at the structure, which DFT may not use (1 atom): 19 s on 4 vCPUs (AMD EPYC).", "r²SCAN single point, 8 runs: from 3 s (1 atom, 15×15×15 k-mesh, light settings) to 18 s (2 atoms, 2,048 k-points, spin-polarised, light settings) on 4 vCPUs, summing to 62 s.", "r²SCAN relaxation, 5 runs (1 atom): from 5 s (18×18×18 k-mesh, 2 steps) to 33 s (23×23×23 k-mesh, 8 steps) on 4 vCPUs, summing to 70 s.", "r²SCAN single point with band energies (1 atom, 14×14×14 k-mesh, bands at 1,174 k-points): 8 s on 4 vCPUs (Intel Xeon).", "Together these used 11 vCPU-minutes."]}}